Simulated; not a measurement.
{"formula": "Ba2ScWO6", "space_group": "R-3m", "property": "a calculation that gave no result", "of": {"calculation": "magnetocrystalline anisotropy", "settings": {"functional": "r2SCAN", "self-consistent": false}}, "method": {"name": "magnetocrystalline anisotropy, for the crystal as relaxed in r²SCAN+U (U = 3 eV on W)", "program": "dft"}, "notes": ["The remaining notes are on the crystal's structure and ground state.", "The gap in r²SCAN+U may be too narrow, but a U on Mo or W can also open a gap in a crystal that is really a metal.", "The magnetic orders were compared without spin–orbit coupling, which is strong on W, and can change which is lowest.", "r²SCAN+U can choose the wrong magnetic order, or give one to a crystal that really has none.", "A U can give moments to a compound with one d electron that really has none, as it does the metal SrVO₃, and VO₂, whose ions really pair.", "With a U, an order of the d orbitals can distort a crystal far more than it really does."], "caution": "The crystal's structure or ground state is in some doubt; see the notes after the results.", "structure": {"cell": {"a": 5.835, "c": 14.033}, "sites": [["Ba", "6c", 0, 0, 0.2511], ["Sc", "3a", 0, 0, 0], ["W", "3b", 0, 0, 0.5], ["O", "18h", 0.1625, 0.8375, 0.5793]], "relaxed_in": "r²SCAN+U (U = 3 eV on W)", "starting_structure": "a calculated one, made by putting other elements into a structure from the Materials Project or the Crystallography Open Database and relaxing it with the learned potential PET-OMat"}, "ground_state": {"method": "r²SCAN+U", "program": "dft", "energy_above_hull_meV_per_atom": 14, "magnetic_order": "antiferromagnetic"}, "notes_on_the_results": {"notes": ["The anisotropy is not settled, since r²SCAN loses the gap that the crystal has in its ground state; and since the spins' response to spin–orbit coupling could not be solved in second variation. The finest k-mesh has 168 points, with a smearing of 0.1 eV.", "The remaining notes are on the crystal's structure and ground state.", "The crystal's relaxation began in space group I4/mmm with 10 atoms in the primitive cell, and didn't keep that symmetry.", "The lowest calculated mixture of competing phases rests on the fitted energy of W, with which that metal's compounds are usually off by 0.1 eV for each of its atoms, and seldom by over 0.3. Alloys and other metal-rich compounds of W are left out in r²SCAN+U, and one of them might lower the mixture."]}, "run_times": {"this_calculation": ["r²SCAN single point with force-theorem magnetic anisotropy, stopped by an error (20 atoms, 60 k-points, spin-polarised): 68 s on 16 vCPUs (AMD EPYC).", "r²SCAN single point, 4 runs (20 atoms, spin-polarised): from 48 s (60 k-points) to 96 s (168 k-points) on 16 vCPUs (AMD EPYC), summing to 4.8 min.", "pymatgen, Ewald sums of magnetic dipoles: 1 s on 4 vCPUs (AMD EPYC).", "Together these used 95 vCPU-minutes."]}}